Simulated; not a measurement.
{"formula": "K2Si2O5", "space_group": "Cc", "property": "point defect", "of": {"defect": "O vacancy", "site": ["O", "4a", 0.4004, 0.0818, 0.2235]}, "method": {"name": "HSE06 supercell at one k-point, with the atoms held where r²SCAN left them after a search in PBEsol, and corrected for its size", "program": "VASP 6.6.1, with our DFT code for the band gap and the permittivities, and pydefect 0.10.1 for the correction", "known_error": "Seven anion vacancies' levels were 0.5 eV from measured ones on average."}, "notes": ["Only the nearest neighbours are listed, so longer bonds may be left out.", "The remaining notes are on the crystal's structure and ground state.", "The gap in r²SCAN is typically 20 to 30% too narrow, by our tests."], "caution": "Some of these results are doubtful; see the notes after them.", "structure": {"cell": {"a": 16.445, "b": 11.258, "c": 9.958, "beta": 116.19}, "sites": [["K", "4a", 0, 0.015, 0], ["K", "4a", 0.0221, 0.2366, 0.7626], ["K", "4a", 0.0611, 0.4768, 0.9441], ["K", "4a", 0.1587, 0.2236, 0.6012], ["K", "4a", 0.3106, 0.2318, -0.0035], ["K", "4a", 0.363, 0.2413, 0.4082], ["Si", "4a", 0.1046, 0.2713, 0.2158], ["Si", "4a", 0.2007, 0.0269, 0.3541], ["Si", "4a", 0.2205, 0.4839, 0.8026], ["Si", "4a", 0.3284, 0.0175, 0.7001], ["Si", "4a", 0.3416, 0.4823, 0.6433], ["Si", "4a", 0.446, 0.2525, 0.8028], ["O", "4a", 0.0404, 0.298, 0.3023], ["O", "4a", 0.047, 0.2432, 0.0455], ["O", "4a", 0.1199, 0.058, 0.7625], ["O", "4a", 0.1614, 0.3804, 0.8191], ["O", "4a", 0.1658, 0.3915, 0.2402], ["O", "4a", 0.1791, 0.1705, 0.3202], ["O", "4a", 0.2374, 0.015, 0.5372], ["O", "4a", 0.2557, 0.4411, 0.677], ["O", "4a", 0.2907, 0.0039, 0.828], ["O", "4a", 0.3086, 0.4815, 0.4605], ["O", "4a", 0.3647, 0.1558, 0.7126], ["O", "4a", 0.3818, 0.3959, 0.22], ["O", "4a", 0.4004, 0.0818, 0.2235], ["O", "4a", 0.4155, 0.3716, 0.6954], ["O", "4a", 0.4641, 0.2762, 0.9689]], "relaxed_in": "r²SCAN", "starting_structure": "a measured one from the Crystallography Open Database"}, "values": {"host_band_gap_eV": 6.17, "stable_charges": [2, 0], "further_charges_may_be_stable": true, "transition_levels": [{"charges": "+2/0", "above_valence_band_eV": 3.07, "below_conduction_band_eV": 3.1}]}, "ground_state": {"method": "r²SCAN", "program": "our DFT code", "energy_above_hull_meV_per_atom": 0, "magnetic_order": "none"}, "notes_on_the_results": {"notes": ["Charges from +2 to 0 were calculated, in a supercell of 54 atoms whose images lie 10.0 Å apart. There, at one mean-value k-point, away from Γ, VASP relaxed eight defect structures with PBEsol, and then, with r²SCAN, the best at each charge that the defect held. A relaxation stops, often at its first step in the second functional, once it is predicted to gain under 4 meV more in the first or 8 meV in the second, and that gain is counted. One that runs out of steps may have up to 50 meV left. The size correction (after Kumagai and Oba) uses a static permittivity of 5.5 to 7.3 by axis. Of two sites it is on the one that is lowest at a charge of +2, by 3.75 eV in PBEsol. Its other charges were started only there, and on another site its levels may differ. Of the 15 sites that O has, only three were calculated.", "VASP then ran HSE06 on three of the defect's structures and on the perfect cell, with the atoms held. Those are the states that were stable in r²SCAN or might become so, and the hybrid hasn't tested any other charge. The valence-band top is the perfect cell's highest level, moved by r²SCAN's step from its k-point to the true top, and the gap of 6.2 eV is HSE06's by our DFT code.", "As the Fermi level rises through the gap, the defect's charge goes from +2 to 0. (+2/0) lies 3.07 eV above the valence-band top and 3.10 eV below the conduction-band bottom. It takes more than one electron at once (negative U), and there the charge +1 lies 0.47 eV higher. No negative state was found to be stable in the gap.", "Counting from the valence-band top, the study from r²SCAN's energies, in the same gap, has (+2/0) at 2.98 eV.", "At a charge of +2, one O atom nearby moves 1.3 Å towards the site, and then has 2 Si at 1.70 Å, while 2 other O atoms move 0.7 to 0.9 Å. At a charge of 0, its nearest Si (at first 1.57 Å away) moves about 0.15 Å inwards.", "It didn't settle on every site, so a lower one may have been missed. No run was made at a negative charge, since the search stops where PBEsol shows no level of the defect's own for more electrons, so such a state isn't ruled out.", "HSE06 often makes so wide a gap too narrow, by a few tenths of an eV or, in the widest, by over 2 eV, so levels may lie further from one edge or both than is given, and one just inside the true gap may be missed.", "Another form of this crystal is 4 meV per atom lower, so this one may be unstable to a distortion that this supercell can't hold."]}, "run_times": {"this_property": ["Our DFT code, r²SCAN single point (54 atoms, 12 k-points): 25 s on 16 vCPUs (Intel Xeon).", "Our DFT code, HSE06 single point (54 atoms, 9 k-points): 2.9 min on 32 vCPUs (Intel Xeon).", "Our DFT code, r²SCAN single point with band energies (54 atoms, 3×3×3 k-mesh, bands at 4 k-points): 20 s on 16 vCPUs (Intel Xeon).", "Our DFT code, r²SCAN DFPT Γ-point phonons, permittivity and Born charges with their ground state (54 atoms, 12 k-points, further k-points of its own for the field's response): 6.5 min on 16 vCPUs (Intel Xeon).", "pydefect, finite-size charge corrections, 10 runs: 2 to 3 s each on 4 vCPUs, summing to 24 s.", "Its runs, timed or not, include those on the perfect crystal, and the semilocal search for the defect's structures."]}}